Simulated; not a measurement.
{"material": "amorphous SiO₂/largely crystalline HfO₂ with an oxide layer of 75% Ta and 25% Y", "family": "dipole layers between amorphous silica and largely crystalline hafnia", "design": {"dopant": "Ta", "codopant": "Y", "share": 25}, "added_cations_1e14_per_cm2": {"Ta": 5.44, "Y": 1.81}, "method": "Learned potentials made this structure. NEP89 quenched the two films, and PET-MAD relaxed them, and then, with every mass set to 25 u, melted the middle of the stack at 5000 K, held it at 3200 K for 4.5 ps, cooled it to 1400 K in 9 ps and then to 100 K, and relaxed it. r²SCAN at 500 eV (PAW, Γ point, dipole correction) then relaxed it for up to 12 steps, towards 0.12 eV/Å. Atoms tagged 0 stayed where the potentials put them, and those tagged 2 moved as one body. The undoped stacks' and crystalline oxides' values were calculated beforehand in the DFT code, with the same PAW files. A threshold shift is the vacuum step of a blank, which is the same stack with a layer of HfO₂, less this stack's.", "check_against_measurements": "This method missed its check: for six elements, differences between mean shifts were 0.32 V off, where 0.25 was allowed and predicting no change gives 0.44. That supports a large change's direction, and not its size. The other quantities are unchecked. Measured with Y alone, in other stacks: −0.14 V for 0.1 nm of its oxide, and −0.22 V for 0.7 nm (Zheng et al., IEEE Transactions on Electron Devices, 2022).", "limits": "There is no silicon channel, gate metal or fixed charge, and the layer was put at the interface by hand. The potentials have no explicit long-range electrostatics. PET-MAD's energies favour large dipoles more than r²SCAN's do, so it probably exaggerates differences between layers. The slab's free faces can set its gap. The melt's height is fixed by an assumed volume for each oxide, which the added thickness mostly repeats.", "note": "This is one small glass. Its step scatters from glass to glass by 0.6 to 1.2 V, depending on the layer, so only the mean of many is a prediction. A state's shares are as the DFT code divides it among the atoms, and another division would give other shares.", "zero_of_the_shifts": "The blank only adds HfO₂ to HfO₂, which should shift nothing, yet its vacuum step lies 0.26 ± 0.05 V from that of the stack with no layer, for an unknown cause. So the zero of these shifts is unsure by about that much, and those from the blank were mostly more negative than the measured ones. This layer's mean shift is negative from the blank and positive from the stack with no layer, so the calculation doesn't show which way it moves a threshold.", "threshold_shift_of_all_cells_V": {"mean": -0.207, "standard_error": 0.069, "cells": 126, "mean_from_the_stack_with_no_layer": 0.056}, "r2SCAN": {"vacuum_step_hafnia_less_silica_eV": -1.812, "slab_gap_eV": 3.936, "highest_filled_state_shares": {"O": 0.95, "Si": 0.03, "Hf": 0.0, "Ta": 0.0, "Y": 0.01}, "lowest_empty_state_shares": {"O": 0.37, "Si": 0.0, "Hf": 0.13, "Ta": 0.49, "Y": 0.0}, "threshold_shift_V": 0.805, "largest_force_left_eV_per_angstrom": 0.119, "dopants": {"Ta": {"effective_coordination_number": 4.8, "oxygen_bond_angstrom": 1.916, "share_of_its_oxygens_on_Si": 0.3, "share_of_its_oxygens_on_Hf": 0.52}, "Y": {"effective_coordination_number": 4.32, "oxygen_bond_angstrom": 2.191, "share_of_its_oxygens_on_Si": 0.33, "share_of_its_oxygens_on_Hf": 0.33}}, "Si_O_Si_bridges": 42, "oxygens_on_one_Si": 12, "O_O_bonds": 0}, "structure_from_the_learned_potentials": {"cell_angstrom": [10.5, 10.5, 30.0], "elements": "O Si O Si O O O O O O Si O Si O O O O Si O Si O O O Si O O Si O O O O Si Si Si O O Si O Si O O O O O O O Si Si Si O Si O Si Si O Si O O O O Si O Si Si O O O O O O Si O O Hf O O Hf Hf Hf Hf O Hf O O Hf O Hf Hf Hf Hf O Hf O O O Hf O O Hf Hf O O O O O O O O O O O Hf Hf O O O O O Hf O Hf Hf O Hf Hf O O O Hf O O O O O O O Hf O O O O O O O Ta Ta O O O O O Y O O O Ta O Ta Ta O O O O O Y O Ta O O O", "tags": "01110011101001001010010001100110000011100011000111010000011110111111101121121222211212222111122112211222212212121121222121121112222112111112121111111111111111111111111111", "positions_angstrom": [[3.092, 1.121, 7.805], [1.265, 8.998, 10.628], [4.727, 6.42, 10.383], [7.268, 8.896, 11.509], [2.183, 6.984, 6.014], [3.866, 6.94, 8.055], [1.829, 2.377, 9.631], [10.393, 8.407, 9.957], [7.76, 6.738, 19.02], [9.058, 6.115, 8.723], [4.786, 10.326, 11.328], [5.565, 9.463, 7.647], [1.804, 0.98, 8.771], [0.072, 6.056, 10.848], [3.583, 2.873, 5.991], [0.832, 9.074, 6.653], [9.04, 4.022, 10.729], [8.568, 6.41, 7.213], [1.886, 10.155, 9.667], [7.041, 9.083, 8.209], [3.903, 4.361, 8.288], [9.775, 4.951, 13.126], [1.005, 6.893, 8.326], [4.42, 4.039, 6.774], [9.868, 6.897, 6.324], [9.059, 4.516, 15.679], [5.286, 2.541, 10.937], [9.535, 0.22, 5.645], [8.294, 2.97, 8.274], [2.546, 5.19, 9.944], [6.179, 9.998, 12.075], [8.001, 0.454, 6.177], [0.483, 0.132, 6.379], [3.167, 1.306, 6.2], [6.786, 10.088, 5.44], [8.024, 4.979, 6.59], [3.915, 7.672, 11.091], [0.024, 6.671, 15.089], [10.238, 4.672, 11.596], [7.524, 7.674, 7.455], [7.779, 2.079, 5.999], [0.487, 0.898, 7.826], [7.192, 8.867, 9.835], [10.125, 9.344, 15.336], [7.997, 10.326, 7.707], [5.934, 3.531, 6.981], [3.774, 6.914, 6.41], [8.208, 2.847, 9.944], [5.653, 6.873, 13.2], [1.0, 9.71, 12.039], [7.532, 3.424, 6.923], [5.083, 4.931, 20.821], [3.947, 5.738, 9.161], [5.308, 9.598, 6.05], [4.627, 8.132, 5.699], [0.841, 7.464, 6.802], [4.285, 0.281, 5.633], [8.773, 1.514, 10.64], [8.655, 9.353, 12.127], [6.808, 7.454, 12.204], [2.34, 3.67, 10.501], [4.343, 5.45, 5.946], [10.342, 6.835, 9.474], [10.182, 5.112, 14.706], [6.576, 3.17, 10.209], [4.486, 9.021, 10.43], [4.253, 7.559, 12.674], [2.326, 7.777, 10.847], [4.968, 1.085, 10.33], [1.712, 0.873, 5.568], [0.675, 8.088, 15.502], [5.407, 5.245, 13.048], [3.701, 3.167, 22.554], [6.43, 1.424, 19.188], [7.856, 4.892, 20.871], [8.902, 8.414, 24.508], [3.789, 10.19, 20.369], [10.199, 3.162, 24.137], [2.287, 8.415, 23.036], [4.951, 3.163, 24.138], [6.422, 10.163, 22.746], [7.772, 3.253, 16.569], [2.206, 10.044, 18.903], [8.951, 6.662, 22.551], [6.471, 8.365, 19.072], [8.902, 1.416, 24.508], [10.198, 6.662, 24.136], [10.2, 10.162, 24.137], [7.536, 1.413, 23.033], [4.011, 3.137, 20.518], [2.522, 1.348, 20.78], [9.232, 3.135, 20.406], [3.493, 3.009, 14.537], [8.951, 10.162, 22.551], [3.653, 8.416, 24.512], [6.537, 4.882, 19.29], [5.024, 10.413, 18.679], [3.652, 4.92, 24.512], [2.286, 4.916, 23.037], [3.962, 6.639, 20.462], [6.695, 4.972, 17.168], [0.843, 4.913, 24.559], [3.652, 1.416, 24.511], [8.902, 4.915, 24.509], [1.174, 6.665, 22.748], [7.912, 8.413, 20.934], [8.952, 3.163, 22.55], [6.095, 8.412, 24.556], [7.81, 1.488, 20.838], [6.424, 3.162, 22.748], [5.594, 8.25, 17.236], [4.95, 10.162, 24.138], [9.091, 10.228, 20.39], [5.067, 8.429, 20.49], [6.094, 1.413, 24.559], [5.044, 1.347, 20.743], [1.173, 3.163, 22.749], [1.173, 10.165, 22.748], [7.537, 4.913, 23.033], [7.595, 9.76, 16.318], [2.286, 1.414, 23.037], [9.174, 6.702, 20.436], [10.352, 1.359, 20.474], [7.536, 8.414, 23.033], [5.348, 6.302, 16.589], [1.046, 0.927, 13.934], [6.422, 3.305, 15.057], [3.701, 10.164, 22.553], [4.95, 6.662, 24.137], [6.422, 6.663, 22.746], [3.702, 6.666, 22.552], [5.222, 6.388, 18.792], [0.126, 3.283, 18.867], [0.844, 8.413, 24.56], [5.387, 3.201, 19.035], [10.37, 8.642, 20.133], [1.319, 1.538, 18.926], [2.569, 3.258, 19.159], [7.956, 3.212, 18.76], [0.844, 1.412, 24.561], [10.345, 4.87, 20.708], [6.094, 4.912, 24.559], [2.502, 5.041, 20.868], [1.894, 8.499, 14.528], [2.41, 10.238, 13.836], [1.269, 4.858, 19.265], [6.555, 1.616, 17.16], [8.987, 1.726, 15.767], [2.525, 8.383, 20.834], [5.669, 2.38, 12.532], [1.06, 4.234, 14.836], [5.44, 10.308, 16.438], [1.089, 8.198, 17.094], [3.87, 3.353, 11.053], [3.929, 5.011, 16.123], [2.363, 3.748, 16.073], [7.594, 10.104, 19.043], [1.406, 8.211, 18.98], [5.113, 3.573, 13.855], [1.128, 3.787, 11.608], [1.935, 2.156, 16.965], [1.567, 4.896, 17.37], [2.627, 6.734, 18.92], [3.697, 0.052, 15.142], [9.82, 0.549, 12.315], [10.091, 0.272, 18.156], [9.209, 0.041, 16.469], [0.186, 6.546, 19.021], [3.577, 0.097, 12.351], [5.837, 7.058, 14.786]]}, "structure_after_r2SCAN": {"cell_angstrom": [10.5, 10.5, 30.0], "elements": "O Si O Si O O O O O O Si O Si O O O O Si O Si O O O Si O O Si O O O O Si Si Si O O Si O Si O O O O O O O Si Si Si O Si O Si Si O Si O O O O Si O Si Si O O O O O O Si O O Hf O O Hf Hf Hf Hf O Hf O O Hf O Hf Hf Hf Hf O Hf O O O Hf O O Hf Hf O O O O O O O O O O O Hf Hf O O O O O Hf O Hf Hf O Hf Hf O O O Hf O O O O O O O Hf O O O O O O O Ta Ta O O O O O Y O O O Ta O Ta Ta O O O O O Y O Ta O O O", "tags": "01110011101001001010010001100110000011100011000111010000011110111111101121121222211212222111122112211222212212121121222121121112222112111112121111111111111111111111111111", "positions_angstrom": [[3.092, 1.121, 7.805], [1.196, 9.027, 10.593], [4.697, 6.473, 10.365], [7.24, 8.954, 11.462], [2.183, 6.984, 6.014], [3.866, 6.94, 8.055], [1.836, 2.364, 9.657], [10.331, 8.431, 9.921], [7.564, 7.076, 18.769], [9.058, 6.115, 8.723], [4.747, 10.373, 11.15], [5.565, 9.463, 7.647], [1.804, 0.98, 8.771], [0.105, 6.085, 10.812], [3.583, 2.873, 5.991], [0.832, 9.074, 6.653], [9.011, 4.075, 10.676], [8.568, 6.41, 7.213], [1.867, 10.145, 9.633], [7.041, 9.083, 8.209], [3.903, 4.361, 8.288], [9.637, 5.101, 13.021], [1.005, 6.893, 8.326], [4.42, 4.039, 6.774], [9.868, 6.897, 6.324], [9.0, 4.814, 15.582], [5.282, 2.555, 10.87], [9.535, 0.22, 5.645], [8.294, 2.97, 8.274], [2.559, 5.177, 9.958], [6.096, 10.027, 11.964], [8.001, 0.454, 6.177], [0.483, 0.132, 6.379], [3.167, 1.306, 6.2], [6.786, 10.088, 5.44], [8.024, 4.979, 6.59], [3.863, 7.755, 10.988], [-0.158, 7.002, 14.864], [10.195, 4.727, 11.549], [7.524, 7.674, 7.455], [7.779, 2.079, 5.999], [0.487, 0.898, 7.826], [7.189, 8.885, 9.811], [9.995, 9.704, 15.022], [7.997, 10.326, 7.707], [5.934, 3.531, 6.981], [3.774, 6.914, 6.41], [8.156, 2.905, 9.926], [5.594, 6.968, 13.047], [0.92, 9.772, 11.988], [7.532, 3.424, 6.923], [4.855, 5.275, 20.584], [3.947, 5.738, 9.161], [5.308, 9.598, 6.05], [4.627, 8.132, 5.699], [0.841, 7.464, 6.802], [4.285, 0.281, 5.633], [8.659, 1.573, 10.66], [8.6, 9.426, 12.112], [6.792, 7.499, 12.102], [2.31, 3.672, 10.524], [4.343, 5.45, 5.946], [10.329, 6.857, 9.451], [10.082, 5.408, 14.561], [6.531, 3.274, 10.154], [4.426, 9.071, 10.26], [4.219, 7.723, 12.569], [2.268, 7.819, 10.81], [4.994, 1.138, 10.168], [1.712, 0.873, 5.568], [0.499, 8.415, 15.282], [5.299, 5.362, 12.825], [3.468, 3.528, 22.295], [6.215, 1.764, 18.95], [7.633, 5.245, 20.639], [8.669, 8.775, 24.25], [3.58, 10.547, 20.107], [9.965, 3.523, 23.878], [2.054, 8.776, 22.777], [4.717, 3.524, 23.879], [6.189, 10.524, 22.487], [7.632, 3.588, 16.369], [1.996, 10.391, 18.676], [8.718, 7.023, 22.292], [6.268, 8.698, 18.864], [8.668, 1.777, 24.249], [9.965, 7.023, 23.877], [9.967, 10.523, 23.878], [7.302, 1.774, 22.774], [3.783, 3.49, 20.256], [2.304, 1.738, 20.51], [9.022, 3.47, 20.178], [3.43, 3.352, 14.462], [8.717, 10.523, 22.292], [3.42, 8.777, 24.253], [6.328, 5.211, 19.073], [4.81, 10.765, 18.433], [3.419, 5.28, 24.254], [2.053, 5.277, 22.778], [3.731, 6.985, 20.21], [6.51, 5.271, 16.969], [0.61, 5.274, 24.3], [3.419, 1.777, 24.252], [8.669, 5.276, 24.25], [0.94, 7.026, 22.489], [7.665, 8.764, 20.672], [8.719, 3.524, 22.291], [5.862, 8.773, 24.298], [7.583, 1.831, 20.587], [6.191, 3.523, 22.489], [5.459, 8.583, 17.0], [4.717, 10.523, 23.879], [8.879, 10.589, 20.12], [4.821, 8.79, 20.247], [5.861, 1.774, 24.3], [4.817, 1.692, 20.503], [0.94, 3.524, 22.49], [0.94, 10.526, 22.49], [7.304, 5.274, 22.774], [7.476, 10.069, 16.03], [2.052, 1.775, 22.778], [8.955, 7.059, 20.187], [10.13, 1.701, 20.268], [7.302, 8.774, 22.775], [5.164, 6.612, 16.429], [1.032, 1.189, 13.705], [6.341, 3.621, 14.826], [3.468, 10.525, 22.294], [4.716, 7.023, 23.878], [6.189, 7.024, 22.487], [3.469, 7.027, 22.294], [5.04, 6.756, 18.6], [-0.079, 3.594, 18.66], [0.611, 8.774, 24.302], [5.181, 3.538, 18.796], [10.138, 8.982, 19.931], [1.112, 1.878, 18.687], [2.387, 3.647, 18.852], [7.757, 3.554, 18.546], [0.611, 1.773, 24.302], [10.111, 5.222, 20.454], [5.861, 5.273, 24.3], [2.273, 5.39, 20.613], [1.826, 8.753, 14.434], [2.338, 10.443, 13.615], [1.029, 5.2, 19.01], [6.416, 1.94, 16.933], [8.848, 2.029, 15.552], [2.287, 8.72, 20.583], [5.685, 2.347, 12.449], [1.012, 4.612, 14.625], [5.324, 10.626, 16.204], [0.807, 8.565, 16.893], [3.843, 3.338, 11.122], [3.675, 5.359, 16.179], [2.212, 4.078, 15.943], [7.375, 10.442, 18.778], [1.179, 8.559, 18.768], [5.03, 3.69, 13.601], [1.068, 3.812, 11.594], [1.7, 2.444, 16.754], [1.202, 5.219, 17.122], [2.41, 7.085, 18.652], [3.64, 0.337, 14.878], [9.729, 0.639, 12.302], [9.872, 0.581, 17.978], [9.073, 0.349, 16.235], [-0.025, 6.909, 18.805], [3.506, 0.213, 12.116], [5.763, 7.154, 14.624]]}, "run_times": ["melt and quench of 2 cells with the learned potential PET-MAD, 64 runs (170 atoms): 2,291 to 6,774 s each on 4 vCPUs (AMD EPYC, Intel Xeon).", "r²SCAN relaxation, 128 runs (170 atoms): 118 to 1,296 s each on 16 vCPUs (AMD EPYC, Intel Xeon).", "HSE06 single point, 4 runs (170 atoms): 442 to 1,157 s each on 16 vCPUs (AMD EPYC)."]}